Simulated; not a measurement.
{"formula": "KC6O3NH2Cl2", "space_group": "P-1", "property": "orbital make-up of the electronic states", "method": {"name": "r²SCAN+rVV10, with Löwdin's projections of the states", "program": "our DFT code", "known_error": "In our tests on 61 crystals, our DFT code and VASP agreed within 0.05 eV on a centre and 1 point on a share nine times in ten, but another choice of orbitals often changes a share by 10 to 60% of itself, and typically moves a centre by 0.1 eV, or by 0.3 for an early metal's d and 0.7 for a metal's p."}, "notes": ["Our DFT code projects the states on free atoms' orbitals, made orthogonal by Löwdin's method, and our own script averages over energy, so counts and shares are approximate.", "A shell's centre is the mean energy of the middle 80% of its filled states, over all its element's atoms, and its marks are the means around their 10% and 90% points. Its count includes its share of the bonds, so a formally empty shell has one too.", "What a shell has below the lowest energy that is counted, as in the 2s bands of N, O and F, is left out, so its count can be short.", "Energies are from the valence-band top, and states are counted down to −12 eV, or −17 for K 3p. A shell may have gaps between its marks, so its centre is a mean and needn't be a level. Weight in a distant band can pull a mark far out, and the centre too.", "The shares of the highest filled and the lowest empty state are means over any states that are degenerate with them. Those within 0.3 eV can differ, since a flatter band nearby can outweigh that state.", "The rest of the states lies in shells that aren't named, such as most elements' outer s, or in no orbital, as between the atoms. Most metals' empty p shells aren't projected on, so their neighbours' counts and shares take in part of that weight.", "The remaining notes are on the crystal's structure and ground state.", "The gap in r²SCAN+rVV10 is typically 20 to 30% too narrow, by our tests."], "structure": {"cell": {"a": 4.321, "b": 6.66, "c": 14.718, "alpha": 88.63, "beta": 81.11, "gamma": 77.17}, "sites": [["K", "2i", 0.1753, 0.2, 0.4474], ["C", "2i", 0.1415, 0.9765, 0.7765], ["C", "2i", 0.1683, 0.0343, 0.8629], ["C", "2i", 0.2543, 0.0741, 0.693], ["C", "2i", 0.3163, 0.1984, 0.8734], ["C", "2i", 0.4188, 0.2339, 0.7097], ["C", "2i", 0.4423, 0.2959, 0.7987], ["O", "2i", 0.2116, 0.0173, 0.6156], ["O", "2i", 0.2809, 0.5346, 0.3474], ["O", "2i", 0.4221, 0.7211, 0.4452], ["N", "2i", 0.4245, 0.6689, 0.364], ["H", "2i", 0.0773, 0.9535, 0.9222], ["H", "2i", 0.4357, 0.5819, 0.1937], ["Cl", "2i", -0.0301, 0.7699, 0.7631], ["Cl", "2i", 0.3469, 0.272, 0.9832]], "relaxed_in": "r²SCAN+rVV10", "starting_structure": "a measured one from the Crystallography Open Database"}, "values": {"filled_shells": {"K 3p": {"electrons_per_atom": 6.0, "centre_eV": -12.51, "lower_mark_eV": -12.7, "upper_mark_eV": -12.3}, "C 2p": {"electrons_per_atom": 2.5, "centre_eV": -5.58, "lower_mark_eV": -9.6, "upper_mark_eV": -1.3}, "O 2p": {"electrons_per_atom": 4.5, "centre_eV": -4.04, "lower_mark_eV": -8.8, "upper_mark_eV": -1.3}, "N 2p": {"electrons_per_atom": 1.9, "centre_eV": -8.61, "lower_mark_eV": -9.0, "upper_mark_eV": -6.9}, "H 1s": {"electrons_per_atom": 0.6, "centre_eV": -6.46, "lower_mark_eV": -9.4, "upper_mark_eV": -4.8}, "Cl 3p": {"electrons_per_atom": 5.0, "centre_eV": -3.77, "lower_mark_eV": -7.0, "upper_mark_eV": -2.0}}, "shares_within_0.3_eV_of_the_valence_band_top_percent": {"C 2p": 56, "O 2p": 23, "Cl 3p": 18, "N 2p": 1, "the rest": 2}, "shares_within_0.3_eV_of_the_conduction_band_bottom_percent": {"O 2p": 41, "C 2p": 30, "N 2p": 25, "Cl 3p": 1, "the rest": 4}, "shares_of_the_highest_filled_state_percent": {"C 2p": 57, "Cl 3p": 20, "O 2p": 20, "N 2p": 1, "the rest": 2}, "shares_of_the_lowest_empty_state_percent": {"O 2p": 41, "C 2p": 27, "N 2p": 27, "the rest": 4}}, "ground_state": {"method": "r²SCAN+rVV10", "program": "our DFT code", "energy_above_hull_meV_per_atom": 484, "magnetic_order": "none"}, "notes_on_the_results": {"notes": ["The highest energy at which K 3p holds most of the states is −12.38 eV, and the next band begins 1.80 eV above that.", "The remaining notes are on the crystal's structure and ground state.", "Its volume ends 7% smaller than in the measured structure from which it began. The calculation leaves out thermal and zero-point expansion."]}, "run_times": {"this_property": ["Our DFT code, r²SCAN+rVV10 single point with density of states (30 atoms, 72 k-points, 468-point k-mesh for the density of states): 65 s on 16 vCPUs (AMD EPYC)."]}}